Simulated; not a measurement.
{"formula": "MgMnGe2O6", "space_group": "C2/c", "property": "electronic permittivity and Born charges", "method": {"name": "HSE06 perturbation theory, with the ions held, on the structure from r²SCAN+U (U = 1.7 eV on Mn), in its magnetic order", "program": "dft", "known_error": "In our tests of HSE06 on 15 magnetic insulators, beside four in which it gave no value or didn't finish, the electronic permittivity was typically 6% from the measured one, and no crystal's mean error was much over 10%, except in two compounds of Eu, whose values were 20 and 51% too high."}, "notes": ["The indices and the reflectance, at normal incidence, hold well below the gap and above the vibrations, and the polarisability is by Clausius and Mossotti's relation. A single permittivity is a mean over directions, and the single index and the reflectance follow from the mean electronic permittivity. The principal indices are listed lowest first, and the birefringence is their spread.", "Tensors have x along a and y in the plane of a and b, and a Born tensor is that of the atom at its site's listed position, with a row for each direction of the field. An element's sites are numbered in the structure's order.", "The structure's stability wasn't tested in HSE06.", "The remaining notes are on the crystal's structure and ground state.", "In our tests on oxides of divalent Mn or Ni, the gap in r²SCAN with a U was mostly too narrow, by up to 1.8 eV.", "r²SCAN+U can choose the wrong magnetic order, or give one to a crystal that really has none."], "caution": "The crystal's structure or ground state is in some doubt; see the notes after the results.", "structure": {"cell": {"a": 9.729, "b": 9.165, "c": 5.192, "beta": 100.08}, "sites": [["Mg", "4e", 0, 0.2272, 0.25], ["Mn", "4e", 0, 0.593, 0.25], ["Ge", "8f", 0.1977, 0.0935, 0.786], ["O", "8f", 0.1147, 0.2358, 0.6115], ["O", "8f", 0.1206, 0.4024, 0.1429], ["O", "8f", 0.1407, 0.0688, 0.0974]], "relaxed_in": "r²SCAN+U (U = 1.7 eV on Mn)", "starting_structure": "a calculated one from the Materials Project"}, "values": {"electronic_permittivity": 3.32, "refractive_index": 1.82, "principal_refractive_indices": [1.804, 1.82, 1.846], "birefringence": 0.041, "reflectance_below_the_gap": 0.085, "electronic_polarisability_Å3_per_formula_unit": 11.9, "electronic_permittivity_tensor": [[3.31, 0, 0.07], [0, 3.31, 0], [0.07, 0, 3.36]], "born_charges_e": [{"site": "Mg", "mean": 2.26, "tensor": [[2.31, 0, -0.05], [0, 2.18, 0], [0, 0, 2.29]]}, {"site": "Mn", "mean": 2.47, "tensor": [[2.45, 0, 0.14], [0, 2.7, 0], [0.18, 0, 2.27]]}, {"site": "Ge", "mean": 3.28, "tensor": [[3.22, -0.23, 0.1], [0.12, 3.12, -0.28], [0.08, 0.26, 3.51]]}, {"site": "O1", "mean": -1.8, "tensor": [[-1.69, 0.5, -0.2], [0.42, -1.99, 0.27], [-0.19, 0.11, -1.72]]}, {"site": "O2", "mean": -1.93, "tensor": [[-2.36, 0.12, -0.27], [0, -1.7, -0.03], [-0.24, -0.06, -1.74]]}, {"site": "O3", "mean": -1.92, "tensor": [[-1.55, 0.08, 0.33], [0.12, -1.87, 0.52], [0.26, 0.62, -2.34]]}]}, "ground_state": {"method": "r²SCAN+U", "program": "dft", "energy_above_hull_meV_per_atom": 16, "magnetic_order": "antiferromagnetic"}, "notes_on_the_results": {"notes": ["The remaining notes are on the crystal's structure and ground state.", "The crystal lies 16 meV per atom above another structure of this formula, one built by analogy with a form of CaMgGe₂O₆, in space group C2/c too but with its atoms arranged differently."]}, "run_times": {"this_property": ["HSE06 single point (20 atoms, 24 k-points, spin-polarised): 52 s on 16 vCPUs (Intel Xeon).", "HSE06 DFPT permittivity and Born charges with their ground state (20 atoms, 24 k-points, spin-polarised): 16 min on 32 vCPUs (AMD EPYC).", "Together these used 9.0 vCPU-hours."]}}